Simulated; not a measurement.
{"formula": "Y2ScCBi", "space_group": "P4/mmm", "property": "magnetic moments under pressure", "method": {"name": "r²SCAN, from cells of slightly less and more volume with the shape and atoms relaxed, at 0 K", "program": "dft", "known_error": "In our tests of r²SCAN on three strongly magnetic metals, the net moment's fall with pressure was within 12% of the measured one in two of them, but three times too small in YFe₂, and in 29 crystals whose d ln m/d ln V was 1 or more, another meta-GGA found no magnetic order in half, and typically differed by a factor of two in the rest."}, "notes": ["The values leave out spin–orbit coupling."], "caution": "The crystal's structure or ground state is in some doubt; see the notes after the results.", "structure": {"cell": {"a": 4.928, "c": 4.577}, "sites": [["Y", "2e", 0, 0.5, 0.5], ["Sc", "1a", 0, 0, 0], ["C", "1b", 0, 0, 0.5], ["Bi", "1c", 0.5, 0.5, 0]], "relaxed_in": "r²SCAN", "starting_structure": "a calculated one from the Alexandria database"}, "values": {"log_moment_slope_with_log_volume": 5.92, "hydrostatic_bulk_modulus_GPa": 83.7}, "ground_state": {"method": "r²SCAN", "program": "dft", "energy_above_hull_meV_per_atom": 71, "magnetic_order": "antiferromagnetic", "kind_of_order_is_decided_in_this_method": false}, "notes_on_the_results": {"notes": ["With 2% less and more volume (steps of 0.02 in ln V), and the shape and atoms relaxed, in the same magnetic order, the pressure changes by +1.75 and −1.60 GPa, which is a bulk modulus of 83.7 GPa. Each 1% of volume changes a by 0.37% and c by 0.26%.", "The integral of the spin density's size, which is 0.10 μB per atom, changes by −11.92% when squeezed and by +11.77% when stretched, so d ln m/d ln V is 5.92.", "The remaining notes are on the crystal's structure and ground state.", "The magnetic order is undecided, since the lowest states are too close to rank with confidence. Only some starts reach its moments, and DFT often gives such a metal moments that the real one lacks, so this one's may not be real."]}, "run_times": {"this_property": ["r²SCAN relaxation in a fixed cell, 5 runs (10 atoms, 384 k-points, spin-polarised, 1 step): 12 to 20 s each on 16 vCPUs, summing to 81 s."]}}